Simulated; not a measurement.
{"formula": "CaMg3", "space_group": "Fm-3m", "property": "orbital make-up of the electronic states", "method": {"name": "r²SCAN, with Löwdin's projections of the states", "program": "our DFT code", "known_error": "In our tests on 61 crystals, our DFT code and VASP agreed within 0.05 eV on a centre and 1 point on a share nine times in ten, but another choice of orbitals often changes a share by 10 to 60% of itself, and typically moves a centre by 0.1 eV, or by 0.3 for an early metal's d and 0.7 for a metal's p."}, "notes": ["Our DFT code projects the states on free atoms' orbitals, made orthogonal by Löwdin's method, and our own script averages over energy, so counts and shares are approximate.", "Densities of states are of both spins, and are converged to about 5%, except beside narrow peaks and in dips. Those at the Fermi level are averaged over about 0.1 eV, so beside a steep edge they take in its tail.", "The empty d shell of Ca is projected on for the shares, and not for the counts.", "The d shell of Ca is wide enough to take in part of the neighbours' states, so its weight at the Fermi level can be too high."], "caution": "Some of these results are doubtful; see the notes after them.", "structure": {"cell": {"a": 7.462}, "sites": [["Ca", "4a", 0, 0, 0], ["Mg", "4b", 0.5, 0.5, 0.5], ["Mg", "8c", 0.25, 0.25, 0.25]], "relaxed_in": "r²SCAN", "starting_structure": "a calculated one from the Materials Project"}, "values": {"states_at_the_fermi_level_per_eV_per_atom": 0.46, "mean_states_per_eV_per_atom_in_ranges_from_the_fermi_level": {"−1.5 to 0 eV": 0.51, "−0.3 to 0 eV": 0.56, "0 to 0.3 eV": 0.44, "0 to 1.5 eV": 0.4}, "shares_at_the_fermi_level_percent": {"Ca 3d": 45, "the rest": 55}, "states_at_the_fermi_level_per_eV_per_atom_of_its_element": {"Ca 3d": 0.83}}, "ground_state": {"method": "r²SCAN", "program": "our DFT code", "energy_above_hull_meV_per_atom": 44, "magnetic_order": "none"}, "notes_on_the_results": {"notes": ["This analysis names no shell of its elements.", "Within 1.5 eV of the Fermi level the density of states, per eV and atom and averaged over about 0.1 eV, is highest (0.64) at the upper end of that range. Within 1.5 eV of the Fermi level it is lowest (0.25) at +1.25 eV.", "The rest of the states lies in shells that aren't named, such as most elements' outer s, or in no orbital, as between the atoms. At the Fermi level it is so large that the named shells are a poor description. Most metals' empty p shells aren't projected on, so their neighbours' counts and shares take in part of that weight.", "The remaining notes are on the crystal's structure and ground state.", "Learned potentials relaxed some other structures of this formula and put them higher, and DFT didn't calculate them, so one may still be lower."]}, "run_times": {"this_property": ["Our DFT code, r²SCAN single point with density of states (4 atoms, 8×8×8 k-mesh, 15×15×15 k-mesh for the density of states): 6 s on 4 vCPUs (AMD EPYC)."]}}